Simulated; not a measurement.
{"formula": "CaGeTe2", "space_group": "Pm", "property": "electric field gradients and quadrupole couplings", "method": {"name": "r²SCAN+rVV10", "program": "dft", "known_error": "In our tests on 74 crystals, 83 quadrupole couplings of various elements lay typically 10% from the measured ones, and within 25% four times in five, though small ones can be far off."}, "notes": ["The gradients are for atoms at rest. Vzz is the tensor's principal value of largest size. A coupling is the size of eQVzz/h, for the isotope's tabulated quadrupole moment Q (Stone, IAEA, INDC(NDS)-0833, 2021). A site's number counts its element's sites in the structure's order.", "Spin–orbit coupling is left out, which can move the gradients at and beside Te. In our tests it moved some heavy elements' by next to nothing, and Bi's in Bi₂Se₃ by over half.", "The remaining notes are on the crystal's structure and ground state.", "Without spin–orbit coupling, a narrow gap in r²SCAN+rVV10 of a compound of Sb, Te, Hg or Tl can be too wide as well as too narrow."], "caution": "Some of these results are doubtful; see the notes after them.", "structure": {"cell": {"a": 4.486, "b": 4.326, "c": 6.294, "beta": 92.11}, "sites": [["Ca", "1a", 0, 0, 0], ["Ge", "1b", 0.4257, 0.5, 0.5452], ["Te", "1a", 0.0147, 0, 0.5034], ["Te", "1b", 0.4964, 0.5, 0.988]], "relaxed_in": "r²SCAN+rVV10", "starting_structure": "a calculated one from the Alexandria database"}, "values": {"sites": {"Ca": {"Vzz_1e21_V_per_m2": -0.32, "asymmetry": 0.84, "Vzz_axis": "along a", "isotope": "43Ca", "quadrupole_coupling_size_MHz": 0.314, "highest_NQR_line_MHz": 0.062}, "Ge": {"Vzz_1e21_V_per_m2": -1.13, "asymmetry": 0.71, "isotope": "73Ge", "quadrupole_coupling_size_MHz": 5.34, "highest_NQR_line_MHz": 0.853}, "Te1": {"Vzz_1e21_V_per_m2": -32.3, "asymmetry": 0.39}, "Te2": {"Vzz_1e21_V_per_m2": 31.7, "asymmetry": 0.16}}}, "ground_state": {"method": "r²SCAN+rVV10", "program": "dft", "energy_above_hull_meV_per_atom": 47, "magnetic_order": "none"}, "notes_on_the_results": {"notes": ["Where the asymmetry is near 1, Vzz's sign and axis say little."]}, "run_times": {"this_property": ["r²SCAN+rVV10 single point with electric field gradients (4 atoms, 288 k-points): 32 s on 4 vCPUs (Intel Xeon)."]}}